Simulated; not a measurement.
{"formula": "Fe2TiO4", "space_group": "Imma", "property": "relaxed structure and ground state", "method": {"name": "r²SCAN0", "program": "dft", "in_general": "The crystal is relaxed with density functional theory in a plane-wave PAW code, using r²SCAN0, a hybrid of r²SCAN with a quarter of exact exchange, with spin. DFT starts from a learned potential's guess (PET-MAD or PET-OMat) where that lies near the starting structure, and from the starting structure too where the guess goes far. A few collinear magnetic orders are tried wherever a moment survives, and the relaxation keeps the starting symmetry unless such an order lowers it. All this is at 0 K, for perfectly ordered crystals, without zero-point energy, spin–orbit coupling, a Hubbard U or long-range dispersion forces. Here r²SCAN relaxes each crystal first and searches its magnetic orders. r²SCAN0 then relaxes it again on a coarser k-mesh, and its energy is corrected to the usual mesh by the change that r²SCAN shows between the two. In HSE06, where we tested it, that leaves an error of about 2 meV per atom in an insulator, and up to 20 in a metal. Where both functionals give a crystal no moments and a gap of over 0.15 eV, and r²SCAN shows that the coarser mesh displaces its structure, that is corrected in the same way.", "caveats": ["The real crystal is a cubic inverse spinel, with Ti and Fe mixed on the octahedral sites. This is an ordered model of it, in Imma, whose a and b axes lie at 45° to the cube's."]}, "caution": "Some of these results are doubtful; see the notes after them.", "values": {"volume_Å3_per_atom": 10.95, "density_g_per_cm3": 4.84, "band_gap_eV": 2.26, "least_direct_gap_eV": 2.38, "magnetic_order": "ferrimagnetic", "net_spin_moment_μB_per_formula_unit": 0.0, "largest_atomic_spin_moment_μB": 3.48}, "structure": {"cell": {"a": 5.831, "b": 5.93, "c": 8.871}, "sites": [["Fe", "4c", 0.25, 0.25, 0.25], ["Fe", "4e", 0, 0.25, 0.6377], ["Ti", "4a", 0, 0, 0], ["O", "8h", 0, 0.0047, 0.2168], ["O", "8i", 0.2249, 0.25, 0.003]], "relaxed_in": "r²SCAN0", "starting_structure": "a guess, made by putting its elements into the structure of NiFe2O4 from the Materials Project", "before_relaxation": {"space_group": "Imma", "cell": {"a": 6.054, "b": 6.057, "c": 8.507}, "sites": [["Fe", "4c", 0.25, 0.25, 0.25], ["Fe", "4e", 0, 0.25, 0.6225], ["Ti", "4a", 0, 0, 0], ["O", "8h", 0, 0.0135, 0.2477], ["O", "8i", 0.2404, 0.25, 0.0084]]}}, "notes_on_the_results": {"notes": ["Relaxed Fe₂TiO₄: space group Imma, 14 atoms in the primitive cell, 10.95 Å³ per atom, 4.84 g/cm³", "Neighbours: Fe1 has 6 O (4 at 2.08 and 2 at 2.20 Å) [FeO₆ octahedron, angles 79 to 101°]. Fe2 has 4 O (2 at 1.99 and 2 at 2.03 Å) [FeO₄ tetrahedron, angles 99 to 114°]. Ti has 6 O (2 at 1.92 and 4 at 1.98 Å) [TiO₆ octahedron, angles 83 to 97°]. O1 has 1 Ti at 1.92 Å and 3 Fe (1 at 1.99 and 2 at 2.08 Å). O2 has 2 Ti at 1.98 Å and 2 Fe at 2.03 and 2.20 Å. The shortest Fe–Fe distance is 2.92 Å, Ti–Ti 2.97 Å and Fe–Ti 3.04 Å.", "DFT ends in this structure both from the starting structure and from a learned potential's guess.", "Formation energy: −2.509 eV per atom, from ferromagnetic bcc Fe (space group Im-3m), ω-Ti (space group P6/mmm; r²SCAN0 puts this form 25 meV per atom lower than hcp Ti) and O₂ molecules.", "Magnetism: ferrimagnetic, with no net moment. Spins are parallel out to 2.92 Å, and opposed in all of the Fe1–Fe2 pairs at 3.45 Å and in none of the Fe2–Fe2 pairs at 3.53 Å. The moments within atomic spheres, whose radii are about 0.4 of each atom's shortest bond and so grow with it, are Fe1 3.48, Fe2 −3.37, O1 0.03 μB. r²SCAN's lowest order has no gap, so the orders were also searched in r²SCAN with a U, and its best with opposed spins was then relaxed in r²SCAN0, as were parallel spins. In r²SCAN0 it lies 25 meV per Fe below them. In r²SCAN itself, the best order with opposed spins lies 15.7 meV per Fe below parallel spins.", "r²SCAN0 began from r²SCAN's result, and ran on a coarser k-mesh. r²SCAN makes this crystal a metal, unlike r²SCAN0, so it can't correct the energy for that mesh, which may leave it off by a few meV per atom.", "r²SCAN had relaxed the crystal to 10.81 Å³ per atom.", "The first relaxation, in r²SCAN, ended with no gap, so r²SCAN0 was also started from the starting structure. That start ended 29 meV per atom higher. The first one's result is given.", "Band gap (r²SCAN0): 2.26 eV, indirect, from the zone-boundary point k = (0, 0, 1) to Γ. Both edges belong to the minority spin. The least direct gap within one spin is 2.38 eV, at the zone-boundary point k = (0, 0, 1). Here k is in the reciprocal axes of the conventional cell. On this structure r²SCAN has no gap."]}, "run_times": {"this_calculation": ["The learned potential PET-OMat, first guess at the structure, which DFT may not use (14 atoms): 14 s on 4 vCPUs (AMD EPYC).", "r²SCAN single point, 22 runs (14 atoms): from 10 s (5×5×5 k-mesh, light settings) to 4.2 min (5×5×5 k-mesh, spin-polarised, light settings) on 4 vCPUs, summing to 18 min.", "r²SCAN single point, 31 runs (spin-polarised): from 16 s (28 atoms, 64 k-points, light settings) to 4.2 min (28 atoms, 288 k-points) on 16 vCPUs, summing to 38 min.", "r²SCAN relaxation, 6 runs (spin-polarised): from 82 s (14 atoms, 245 k-points, 7 steps) to 11 min (28 atoms, 150 k-points, 8 steps) on 16 vCPUs (Intel Xeon), summing to 31 min.", "r²SCAN+U single point, 37 runs: from 7 s (14 atoms, 48 k-points, spin-polarised, light settings) to 8.1 min (14 atoms, 4×4×4 k-mesh, spin-polarised, light settings) on 4 vCPUs, summing to 48 min.", "r²SCAN+U single point, 18 runs (spin-polarised): from 20 s (14 atoms, 245 k-points) to 3.6 min (28 atoms, 36 k-points, light settings) on 16 vCPUs, summing to 18 min.", "r²SCAN+U search for the lowest filling of the orbitals, 4 runs (14 atoms, 16 k-points, spin-polarised, light settings): 7 s to 4.8 min each on 4 vCPUs (Intel Xeon), summing to 7.3 min.", "r²SCAN0 single point, 2 runs (28 atoms, 54 k-points, spin-polarised): 8.6 to 30 min each on 32 vCPUs.", "r²SCAN0 single point, 11 runs (14 atoms, spin-polarised): from 2.7 min to 18 min (both of those: 4×4×4 k-mesh) on 16 vCPUs, summing to 95 min.", "PBEsol+U single point, 12 runs (spin-polarised): from 4 s to 77 s (both of those: 14 atoms, 16 k-points) on 4 vCPUs (Intel Xeon), summing to 5.2 min.", "PBEsol+U search for the lowest filling of the orbitals, 6 runs (spin-polarised, light settings): from 33 s to 8.4 min (both of those: 14 atoms, 16 k-points) on 4 vCPUs (Intel Xeon), summing to 21 min.", "r²SCAN0 relaxation, 5 runs (14 atoms, spin-polarised): from 16 min (4×4×4 k-mesh, 7 steps) to 67 min (4×4×4 k-mesh, 8 steps) on 16 vCPUs (AMD EPYC), summing to 2.9 h.", "r²SCAN0 relaxation (28 atoms, 54 k-points, spin-polarised, 8 steps): 82 min on 32 vCPUs (AMD EPYC).", "r²SCAN+U single point, with its SCF unconverged (28 atoms, 36 k-points, spin-polarised, light settings): 16 min on 4 vCPUs (Intel Xeon).", "r²SCAN single point with band energies (14 atoms, 576 k-points, bands at 244 k-points, spin-polarised): 38 s on 16 vCPUs (AMD EPYC).", "r²SCAN0 single point with band energies (14 atoms, 5×5×5 k-mesh, bands at 5 k-points, spin-polarised): 6.7 min on 16 vCPUs (Intel Xeon).", "Together these used 169 vCPU-hours."]}}